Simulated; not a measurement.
{"formula": "K4SrU3O12", "space_group": "Im-3m", "property": "surface energy and band edges", "of": {"face": "(1 0 0)", "termination": "half a plane of K4O2, with O at 0.25 Å beneath it as cut"}, "method": {"name": "r²SCAN on a slab, with HSE06 for the band edges that are marked so", "program": "dft", "known_error": "In our tests on ten faces, ionisation energies were on average 0.4 eV off in HSE06 and 0.8 in r²SCAN, and up to 1.1 and 1.7 too low (MgO), and seven faces' affinities 0.3 and 0.4 eV off on average, and up to 0.9 and 1.2; the surface energy is untested."}, "notes": ["The band edges are the crystal's own, and leave out the face's states in the gap.", "The cut leaves half of one plane on each side, and a face that ends in a whole plane can have very different values.", "The cut breaks 31.7 K–O (3.08 to 3.09 Å), 2.6 Sr–O (2.42 Å) and 2.6 U–O (2.18 Å) bonds per nm², for the two new faces together.", "The slab is bare and stoichiometric. A learned potential (PET-OMat) chose its cut and starting positions, from which r²SCAN relaxed it, with its middle held. A reconstruction may have been missed.", "The remaining notes are on the crystal's structure and ground state.", "Where empty 5f levels set the gap, that in r²SCAN can be far narrower than a hybrid functional's, and we haven't tested it against measurement.", "With spin–orbit coupling a gap in r²SCAN is usually too narrow, so it needn't be nearer the real one than the gap without."], "caution": "Some of these results are doubtful; see the notes after them.", "values": {"surface_energy_J_per_m2": 0.78, "ionisation_energy_eV": 4.22, "electron_affinity_eV": 1.88, "ionisation_energy_hse06_eV": 5.01, "electron_affinity_hse06_eV": 1.01, "gap_at_face_eV": 2.1, "filled_surface_states_above_valence_top_eV": 0.24, "tensile_surface_stress_averaged_over_directions_N_per_m": 0.5, "outer_atoms_move_out_from_slab_middle_A": {"K": -0.06, "O": -0.24}}, "structure": {"cell": {"a": 8.702}, "sites": [["K", "8c", 0.25, 0.25, 0.25], ["Sr", "2a", 0, 0, 0], ["U", "6b", 0, 0.5, 0.5], ["O", "12d", 0.25, 0, 0.5], ["O", "12e", 0.2785, 0, 0]], "relaxed_in": "r²SCAN", "starting_structure": "a measured one from the Crystallography Open Database", "slab": {"atoms": 100, "thickness_A": 21.8, "surface_cell": {"a": 8.7, "b": 8.7, "gamma": 90.0}}}, "ground_state": {"method": "r²SCAN", "program": "dft", "energy_above_hull_meV_per_atom": 0, "magnetic_order": "none"}, "notes_on_the_results": {"notes": ["The band edges in HSE06 rest on its gap for the crystal, of 4.00 eV. Spin–orbit coupling, which is left out, may narrow this gap, as it does those of UO₃'s forms by 0.4 to 1.0 eV (Wei et al., 2025). Without it, HSE06's gaps for four of those are 0.3 to 1.3 eV wider than the measured ones.", "The surface stress isn't converged with thickness: a thinner slab gives 0.2 N/m.", "The values leave out spin–orbit coupling, which takes the crystal's gap from 2.34 to 1.75 eV, and can move both band edges.", "Another cut of this face gives 0.7 J/m², as the mean of its two sides."]}, "run_times": {"this_property": ["The learned potential PET-OMat, first guess at the structure, which DFT may not use (20 atoms): 9 s on 4 vCPUs (AMD EPYC).", "The learned potential PET-OMat, screening and relaxations of candidate slabs, 5 runs (at most 128 atoms): from 1.9 min (1 face) to 7.2 min (8 faces) on 16 vCPUs, summing to 21 min.", "r²SCAN single point, 22 runs: from 19 s (20 atoms, 78 k-points) to 12 min (100 atoms, 40 k-points, cell with vacuum) on 16 vCPUs (AMD EPYC), summing to 62 min.", "r²SCAN single point, 6 runs: from 13 s (20 atoms, 54 k-points) to 54 s (60 atoms, 4 k-points, cell with vacuum) on 4 vCPUs (AMD EPYC), summing to 2.8 min.", "r²SCAN relaxation in a fixed cell, 5 runs (cell with vacuum): from 28 s (60 atoms, 4 k-points, 5 steps) to 2.1 min (120 atoms, 2 k-points, 9 steps) on 16 vCPUs (AMD EPYC), summing to 5.4 min.", "r²SCAN single point with band energies, 2 runs (100 atoms, 9 k-points, cell with vacuum): 74 s (bands at 10 k-points) and 1.7 min (bands at 16 k-points) on 16 vCPUs (AMD EPYC).", "r²SCAN single point with band energies (20 atoms, 3×3×3 k-mesh, bands at 1 k-point): 10 s on 4 vCPUs (AMD EPYC).", "HSE06 single point with band energies (20 atoms, 3×3×3 k-mesh, bands at 1 k-point): 39 s on 16 vCPUs (AMD EPYC).", "HSE06 single point, 2 runs (60 atoms, 4 k-points, cell with vacuum): 14 to 43 min each on 16 vCPUs (AMD EPYC).", "Together these used 40 vCPU-hours.", "These runs were for 9 cuts of its faces together."]}}